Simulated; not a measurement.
{"formula": "Ca2MgBi2", "space_group": "Cmc2_1", "property": "infrared spectrum", "method": {"name": "r²SCAN+rVV10, from the harmonic vibrations at Γ and the Born charges, with the response to a field in r²SCAN", "program": "dft", "known_error": "In our tests of r²SCAN on 200 measured infrared and Raman lines of 41 crystals, half of the frequencies were within 1.6% and nine in ten within 7%, soft ones worst, but no intensity was compared with a measurement."}, "notes": ["By symmetry, the optical modes are 5A2, seen in Raman spectra alone; and 9A1 + 4B1 + 9B2, seen in both Raman and infrared spectra.", "Only a few kinds of bond are examined in naming a mode's motion, so it may also stretch others.", "The lines are at their harmonic, transverse frequencies. Stability away from Γ wasn't calculated. Intensities are areas, averaged over directions and for a mole of the formula as it's written. A relative one has the largest as 100, and is null where symmetry forbids the line. Brackets give the direction of the field that is absorbed. Only the main shares of the kinetic energy are given.", "The remaining notes are on the crystal's structure and ground state.", "The ground state's two gaps alone don't show whether spin–orbit coupling has inverted the bands.", "Without spin–orbit coupling, the gap in r²SCAN+rVV10 of a compound of Pb, Bi or Po can be far wider than the real one, as it is in PbTe and Bi₂Te₃.", "With spin–orbit coupling a gap in r²SCAN+rVV10 is usually too narrow, unless the bands are inverted, so it needn't be nearer the real one than the gap without."], "caution": "Some of these results are doubtful; see the notes after them.", "structure": {"cell": {"a": 4.726, "b": 17.624, "c": 7.444}, "sites": [["Ca", "4a", 0, 0.023, 0], ["Ca", "4a", 0, 0.1982, 0.3198], ["Mg", "4a", 0, 0.401, 0.1697], ["Bi", "4a", 0, 0.178, 0.7752], ["Bi", "4a", 0, 0.433, 0.7798]], "relaxed_in": "r²SCAN+rVV10", "starting_structure": "a calculated one from the Open Quantum Materials Database"}, "values": {"infrared_active_lines": 22, "strongest_line_cm-1": 142, "its_intensity_km_per_mol": 380, "total_intensity_km_per_mol": 1372, "highest_polar_longitudinal_frequency_cm-1": 263, "lines": [{"frequency_cm-1": 47, "symmetry": "B2 (∥ b)", "relative_intensity": 0, "raman_active": true, "kinetic_energy": "Bi 95%"}, {"frequency_cm-1": 50, "symmetry": "A1 (∥ c)", "relative_intensity": 1, "raman_active": true, "kinetic_energy": "Bi 89%"}, {"frequency_cm-1": 57, "symmetry": "A1 (∥ c)", "relative_intensity": 5, "raman_active": true, "kinetic_energy": "Bi 91%"}, {"frequency_cm-1": 60, "symmetry": "A2", "relative_intensity": null, "raman_active": true, "kinetic_energy": "Bi 88%"}, {"frequency_cm-1": 73, "symmetry": "B1 (∥ a)", "relative_intensity": 0, "raman_active": true, "kinetic_energy": "Bi 93%"}, {"frequency_cm-1": 73, "symmetry": "B2 (∥ b)", "relative_intensity": 0, "raman_active": true, "kinetic_energy": "Bi 88%"}, {"frequency_cm-1": 74, "symmetry": "A1 (∥ c)", "relative_intensity": 17, "raman_active": true, "kinetic_energy": "Ca 57%, Bi 43%"}, {"frequency_cm-1": 76, "symmetry": "A2", "relative_intensity": null, "raman_active": true, "kinetic_energy": "Bi 97%"}, {"frequency_cm-1": 87, "symmetry": "A1 (∥ c)", "relative_intensity": 11, "raman_active": true, "kinetic_energy": "Bi 64%, Ca 34%"}, {"frequency_cm-1": 88, "symmetry": "B2 (∥ b)", "relative_intensity": 0, "raman_active": true, "kinetic_energy": "Bi 83%"}, {"frequency_cm-1": 96, "symmetry": "B2 (∥ b)", "relative_intensity": 1, "raman_active": true, "kinetic_energy": "Ca 75%, Bi 25%"}, {"frequency_cm-1": 137, "symmetry": "A1 (∥ c)", "relative_intensity": 32, "raman_active": true, "kinetic_energy": "Ca 78%"}, {"frequency_cm-1": 138, "symmetry": "B1 (∥ a)", "relative_intensity": 14, "raman_active": true, "kinetic_energy": "Ca 93%"}, {"frequency_cm-1": 140, "symmetry": "A2", "relative_intensity": null, "raman_active": true, "kinetic_energy": "Ca 91%"}, {"frequency_cm-1": 142, "symmetry": "B2 (∥ b)", "relative_intensity": 100, "raman_active": true, "kinetic_energy": "Ca 74%, Bi 19%"}, {"frequency_cm-1": 154, "symmetry": "A1 (∥ c)", "relative_intensity": 10, "raman_active": true, "kinetic_energy": "Ca 90%"}, {"frequency_cm-1": 156, "symmetry": "A2", "relative_intensity": null, "raman_active": true, "kinetic_energy": "Ca 99%"}, {"frequency_cm-1": 164, "symmetry": "B2 (∥ b)", "relative_intensity": 0, "raman_active": true, "kinetic_energy": "Mg 63%, Ca 32%", "motion": "stretches Mg–Bi"}, {"frequency_cm-1": 164, "symmetry": "A1 (∥ c)", "relative_intensity": 3, "raman_active": true, "kinetic_energy": "Ca 86%"}, {"frequency_cm-1": 166, "symmetry": "B1 (∥ a)", "relative_intensity": 99, "raman_active": true, "kinetic_energy": "Ca 82%, Bi 16%"}, {"frequency_cm-1": 172, "symmetry": "A1 (∥ c)", "relative_intensity": 18, "raman_active": true, "kinetic_energy": "Mg 76%, Ca 15%", "motion": "stretches Mg–Bi"}, {"frequency_cm-1": 185, "symmetry": "B2 (∥ b)", "relative_intensity": 8, "raman_active": true, "kinetic_energy": "Ca 98%"}, {"frequency_cm-1": 234, "symmetry": "B2 (∥ b)", "relative_intensity": 5, "raman_active": true, "kinetic_energy": "Ca 56%, Mg 42%", "motion": "stretches Mg–Bi"}, {"frequency_cm-1": 245, "symmetry": "B2 (∥ b)", "relative_intensity": 6, "raman_active": true, "kinetic_energy": "Mg 75%, Ca 22%", "motion": "stretches Mg–Bi"}, {"frequency_cm-1": 250, "symmetry": "A1 (∥ c)", "relative_intensity": 4, "raman_active": true, "kinetic_energy": "Mg 86%", "motion": "stretches Mg–Bi"}, {"frequency_cm-1": 254, "symmetry": "A2", "relative_intensity": null, "raman_active": true, "kinetic_energy": "Mg 93%", "motion": "stretches Mg–Bi"}, {"frequency_cm-1": 255, "symmetry": "B1 (∥ a)", "relative_intensity": 27, "raman_active": true, "kinetic_energy": "Mg 89%", "motion": "stretches Mg–Bi"}]}, "ground_state": {"method": "r²SCAN+rVV10", "program": "dft", "energy_above_hull_meV_per_atom": 0, "magnetic_order": "none"}, "notes_on_the_results": {"notes": ["The second strongest line, at 166 cm⁻¹, is 99% as strong as the strongest, so a small error could make them change places.", "The Born charges, as means over directions and each element's atoms, are 2.27 for Ca, 1.61 for Mg and −3.08 for Bi. A line's dipole needn't follow from the mean Born charges, since their principal values run from 1.51 to 3.10 for Ca.", "Spin–orbit coupling more than halves the gap in r²SCAN+rVV10, so these values, which leave it out, may be far off."]}, "run_times": {"this_property": ["r²SCAN+rVV10 finite-difference Γ-point phonons with their ground state (10 atoms, 120 k-points): 2.0 min on 16 vCPUs (AMD EPYC).", "r²SCAN DFPT permittivity and Born charges with their ground state (10 atoms, 120 k-points, 1,215-point k-mesh for the density and further k-points of its own for the field's response): 4.1 min on 16 vCPUs (AMD EPYC).", "Together these used 98 vCPU-minutes."]}}